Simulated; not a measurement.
{"series": "A molecule breaks one of a surface atom's bonds (the etchant: HCl; the proton's relay: none; the surface: amorphous SiO₂ with 4.1 OH per nm²; the site: 1; the atom's end groups at first: F; the kind of bond: one to the solid; the earlier steps' gas: HF)", "what_changes": "the number of earlier steps on that atom", "about": "These values are gathered from the members' own records, and the series may have further members that aren't given here. A pair of members is compared in the methods that have both. The methods disagree on it if two put it in opposite orders, each by more than any stated margin, and it's otherwise too close to tell if one is within that margin. Signs are counted likewise. A percentage is null where the mean size is within the margin. Agreement between methods doesn't show that they're right.", "quantities": [{"quantity": "the barrier from the lowest earlier minimum on the surface to the saddle, in eV", "methods_and_checks": ["Plane-wave PAW DFT on slabs in the DFT code, with no zero-point terms. A learned potential proposed the structures, r²SCAN+rVV10 converged them, and any other method is a single point on those. Where 17 saddles from the same search were set against experiments, mostly for small molecules on silicon and metals, r²SCAN+rVV10's energy from the gas was off by 0.38 eV on average (70% of their mean size), and too low in 16. Against seven measured activation energies of eliminations from silanes, halodisilanes and germanes in the gas, r²SCAN+rVV10 with zero-point terms was off by 0.18 eV on average (8%), and missed our mark on the changes between like reactions (0.28 eV off, or about 100% of their mean size). On those molecules ωB97M-V (7%) and CCSD(T) (5%) met our marks. The highest step of one atom's removal didn't predict the measured activation energies of eight whole etches of Si and SiO₂, and missed our mark. Three of those, all by halogens or their atoms, had a stage for which no path to a stable product was found, and the other five were off by 0.8 eV on average (about 80%). RPBE has no dispersion term, so can put a state that dispersion binds, as it does a large adsorbed molecule, far too high. The methods' agreement is therefore also counted without it. A value “on a cluster” is a hybrid's on the slab, corrected to the named method on a cluster that is cut from it, and so isn't independent of that hybrid's."], "members": [{"member": "0, (*O)₃SiF, bond to *O (a back bond)", "note": "Its own record lists a doubt. It counts from a form of the surface 0.24 eV below the prepared one.", "r²SCAN+rVV10": 1.32, "CCSD(T) on a cluster": 1.47, "HSE06-D3(BJ)": 1.33, "rev-vdW-DF2": 1.27, "RPBE": 1.41, "ωB97M-V": 1.34}, {"member": "1, (*O)₂SiF₂, bond to *O (a back bond)", "note": "Its own record lists a doubt.", "r²SCAN+rVV10": 1.33, "CCSD(T) on a cluster": 1.57, "HSE06-D3(BJ)": 1.44, "rev-vdW-DF2": 1.32, "RPBE": 1.39, "ωB97M-V": 1.45}, {"member": "2, (*O)SiF₃, bond to *O (a back bond)", "note": "Its own record lists a doubt.", "r²SCAN+rVV10": 1.31, "CCSD(T) on a cluster": 1.54, "HSE06-D3(BJ)": 1.34, "rev-vdW-DF2": 1.28, "RPBE": 1.31, "ωB97M-V": 1.42}], "agreement": {"margin": 0.03, "all methods but CCSD(T) on a cluster and RPBE": {"on_each_member's_sign": {"agree": 3, "disagree": 0}, "on_each_pair's_order": {"agree": 0, "disagree": 0, "too_close_to_tell": 3}}, "all methods": {"on_each_member's_sign": {"agree": 3, "disagree": 0}, "on_each_pair's_order": {"agree": 0, "disagree": 1, "too_close_to_tell": 2}}, "HSE06-D3(BJ) against r²SCAN+rVV10": {"on_each_member's_sign": {"agree": 3, "disagree": 0}, "on_each_pair's_order": {"agree": 0, "disagree": 0, "too_close_to_tell": 3}, "mean_difference": 0.05, "mean_absolute_difference_as_percent_of_the_mean_size": 3.8, "mean_absolute_difference_in_changes_between_members_as_percent_of_their_mean_size": null}, "rev-vdW-DF2 against r²SCAN+rVV10": {"on_each_member's_sign": {"agree": 3, "disagree": 0}, "on_each_pair's_order": {"agree": 0, "disagree": 0, "too_close_to_tell": 3}, "mean_difference": -0.03, "mean_absolute_difference_as_percent_of_the_mean_size": 2.3, "mean_absolute_difference_in_changes_between_members_as_percent_of_their_mean_size": null}, "ωB97M-V against r²SCAN+rVV10": {"on_each_member's_sign": {"agree": 3, "disagree": 0}, "on_each_pair's_order": {"agree": 0, "disagree": 0, "too_close_to_tell": 3}, "mean_difference": 0.0833, "mean_absolute_difference_as_percent_of_the_mean_size": 6.3, "mean_absolute_difference_in_changes_between_members_as_percent_of_their_mean_size": null}, "CCSD(T) on a cluster against r²SCAN+rVV10": {"on_each_member's_sign": {"agree": 3, "disagree": 0}, "on_each_pair's_order": {"agree": 0, "disagree": 0, "too_close_to_tell": 3}, "mean_difference": 0.207, "mean_absolute_difference_as_percent_of_the_mean_size": 15.7, "mean_absolute_difference_in_changes_between_members_as_percent_of_their_mean_size": null}, "RPBE against r²SCAN+rVV10": {"on_each_member's_sign": {"agree": 3, "disagree": 0}, "on_each_pair's_order": {"agree": 0, "disagree": 0, "too_close_to_tell": 3}, "mean_difference": 0.05, "mean_absolute_difference_as_percent_of_the_mean_size": 3.8, "mean_absolute_difference_in_changes_between_members_as_percent_of_their_mean_size": null}}}, {"quantity": "the largest rise on the whole way from the reactants to the products, any desorption included, in eV", "methods_and_checks": ["Plane-wave PAW DFT on slabs in the DFT code, with no zero-point terms. A learned potential proposed the structures, r²SCAN+rVV10 converged them, and any other method is a single point on those. Where 17 saddles from the same search were set against experiments, mostly for small molecules on silicon and metals, r²SCAN+rVV10's energy from the gas was off by 0.38 eV on average (70% of their mean size), and too low in 16. Against seven measured activation energies of eliminations from silanes, halodisilanes and germanes in the gas, r²SCAN+rVV10 with zero-point terms was off by 0.18 eV on average (8%), and missed our mark on the changes between like reactions (0.28 eV off, or about 100% of their mean size). On those molecules ωB97M-V (7%) and CCSD(T) (5%) met our marks. The highest step of one atom's removal didn't predict the measured activation energies of eight whole etches of Si and SiO₂, and missed our mark. Three of those, all by halogens or their atoms, had a stage for which no path to a stable product was found, and the other five were off by 0.8 eV on average (about 80%). RPBE has no dispersion term, so can put a state that dispersion binds, as it does a large adsorbed molecule, far too high. The methods' agreement is therefore also counted without it. A value “on a cluster” is a hybrid's on the slab, corrected to the named method on a cluster that is cut from it, and so isn't independent of that hybrid's."], "members": [{"member": "0, (*O)₃SiF, bond to *O (a back bond)", "note": "Its own record lists a doubt. It counts from a form of the surface 0.24 eV below the prepared one.", "r²SCAN+rVV10": 1.32, "CCSD(T) on a cluster": 1.47, "HSE06-D3(BJ)": 1.33, "rev-vdW-DF2": 1.27, "RPBE": 1.41, "ωB97M-V": 1.34}, {"member": "1, (*O)₂SiF₂, bond to *O (a back bond)", "note": "Its own record lists a doubt.", "r²SCAN+rVV10": 1.33, "CCSD(T) on a cluster": 1.57, "HSE06-D3(BJ)": 1.44, "rev-vdW-DF2": 1.32, "RPBE": 1.39, "ωB97M-V": 1.45}, {"member": "2, (*O)SiF₃, bond to *O (a back bond)", "note": "Its own record lists a doubt.", "r²SCAN+rVV10": 1.31, "CCSD(T) on a cluster": 1.54, "HSE06-D3(BJ)": 1.34, "rev-vdW-DF2": 1.28, "RPBE": 1.31, "ωB97M-V": 1.42}], "agreement": {"margin": 0.03, "all methods but CCSD(T) on a cluster and RPBE": {"on_each_member's_sign": {"agree": 3, "disagree": 0}, "on_each_pair's_order": {"agree": 0, "disagree": 0, "too_close_to_tell": 3}}, "all methods": {"on_each_member's_sign": {"agree": 3, "disagree": 0}, "on_each_pair's_order": {"agree": 0, "disagree": 1, "too_close_to_tell": 2}}, "HSE06-D3(BJ) against r²SCAN+rVV10": {"on_each_member's_sign": {"agree": 3, "disagree": 0}, "on_each_pair's_order": {"agree": 0, "disagree": 0, "too_close_to_tell": 3}, "mean_difference": 0.05, "mean_absolute_difference_as_percent_of_the_mean_size": 3.8, "mean_absolute_difference_in_changes_between_members_as_percent_of_their_mean_size": null}, "rev-vdW-DF2 against r²SCAN+rVV10": {"on_each_member's_sign": {"agree": 3, "disagree": 0}, "on_each_pair's_order": {"agree": 0, "disagree": 0, "too_close_to_tell": 3}, "mean_difference": -0.03, "mean_absolute_difference_as_percent_of_the_mean_size": 2.3, "mean_absolute_difference_in_changes_between_members_as_percent_of_their_mean_size": null}, "ωB97M-V against r²SCAN+rVV10": {"on_each_member's_sign": {"agree": 3, "disagree": 0}, "on_each_pair's_order": {"agree": 0, "disagree": 0, "too_close_to_tell": 3}, "mean_difference": 0.0833, "mean_absolute_difference_as_percent_of_the_mean_size": 6.3, "mean_absolute_difference_in_changes_between_members_as_percent_of_their_mean_size": null}, "CCSD(T) on a cluster against r²SCAN+rVV10": {"on_each_member's_sign": {"agree": 3, "disagree": 0}, "on_each_pair's_order": {"agree": 0, "disagree": 0, "too_close_to_tell": 3}, "mean_difference": 0.207, "mean_absolute_difference_as_percent_of_the_mean_size": 15.7, "mean_absolute_difference_in_changes_between_members_as_percent_of_their_mean_size": null}, "RPBE against r²SCAN+rVV10": {"on_each_member's_sign": {"agree": 3, "disagree": 0}, "on_each_pair's_order": {"agree": 0, "disagree": 0, "too_close_to_tell": 3}, "mean_difference": 0.05, "mean_absolute_difference_as_percent_of_the_mean_size": 3.8, "mean_absolute_difference_in_changes_between_members_as_percent_of_their_mean_size": null}}}, {"quantity": "the saddle's energy from the gas, in eV", "methods_and_checks": ["Plane-wave PAW DFT on slabs in the DFT code, with no zero-point terms. A learned potential proposed the structures, r²SCAN+rVV10 converged them, and any other method is a single point on those. Where 17 saddles from the same search were set against experiments, mostly for small molecules on silicon and metals, r²SCAN+rVV10's energy from the gas was off by 0.38 eV on average (70% of their mean size), and too low in 16. Against seven measured activation energies of eliminations from silanes, halodisilanes and germanes in the gas, r²SCAN+rVV10 with zero-point terms was off by 0.18 eV on average (8%), and missed our mark on the changes between like reactions (0.28 eV off, or about 100% of their mean size). On those molecules ωB97M-V (7%) and CCSD(T) (5%) met our marks. The highest step of one atom's removal didn't predict the measured activation energies of eight whole etches of Si and SiO₂, and missed our mark. Three of those, all by halogens or their atoms, had a stage for which no path to a stable product was found, and the other five were off by 0.8 eV on average (about 80%). RPBE has no dispersion term, so can put a state that dispersion binds, as it does a large adsorbed molecule, far too high. The methods' agreement is therefore also counted without it. A value “on a cluster” is a hybrid's on the slab, corrected to the named method on a cluster that is cut from it, and so isn't independent of that hybrid's."], "members": [{"member": "0, (*O)₃SiF, bond to *O (a back bond)", "note": "Its own record lists a doubt. It counts from a form of the surface 0.24 eV below the prepared one.", "r²SCAN+rVV10": 0.98, "CCSD(T) on a cluster": 1.21, "HSE06-D3(BJ)": 1.0, "rev-vdW-DF2": 0.98, "RPBE": 1.41, "ωB97M-V": 1.08}, {"member": "1, (*O)₂SiF₂, bond to *O (a back bond)", "note": "Its own record lists a doubt.", "r²SCAN+rVV10": 0.92, "CCSD(T) on a cluster": 1.2, "HSE06-D3(BJ)": 0.98, "rev-vdW-DF2": 0.93, "RPBE": 1.36, "ωB97M-V": 1.07}, {"member": "2, (*O)SiF₃, bond to *O (a back bond)", "note": "Its own record lists a doubt.", "r²SCAN+rVV10": 0.9, "CCSD(T) on a cluster": 1.18, "HSE06-D3(BJ)": 0.93, "rev-vdW-DF2": 0.91, "RPBE": 1.27, "ωB97M-V": 1.05}], "agreement": {"margin": 0.03, "all methods but CCSD(T) on a cluster and RPBE": {"on_each_member's_sign": {"agree": 3, "disagree": 0}, "on_each_pair's_order": {"agree": 0, "disagree": 0, "too_close_to_tell": 3}}, "all methods": {"on_each_member's_sign": {"agree": 3, "disagree": 0}, "on_each_pair's_order": {"agree": 0, "disagree": 0, "too_close_to_tell": 3}}, "HSE06-D3(BJ) against r²SCAN+rVV10": {"on_each_member's_sign": {"agree": 3, "disagree": 0}, "on_each_pair's_order": {"agree": 1, "disagree": 0, "too_close_to_tell": 2}, "mean_difference": 0.0367, "mean_absolute_difference_as_percent_of_the_mean_size": 3.9, "mean_absolute_difference_in_changes_between_members_as_percent_of_their_mean_size": 50.0}, "rev-vdW-DF2 against r²SCAN+rVV10": {"on_each_member's_sign": {"agree": 3, "disagree": 0}, "on_each_pair's_order": {"agree": 2, "disagree": 0, "too_close_to_tell": 1}, "mean_difference": 0.00667, "mean_absolute_difference_as_percent_of_the_mean_size": 0.7, "mean_absolute_difference_in_changes_between_members_as_percent_of_their_mean_size": 12.5}, "ωB97M-V against r²SCAN+rVV10": {"on_each_member's_sign": {"agree": 3, "disagree": 0}, "on_each_pair's_order": {"agree": 0, "disagree": 0, "too_close_to_tell": 3}, "mean_difference": 0.133, "mean_absolute_difference_as_percent_of_the_mean_size": 14.3, "mean_absolute_difference_in_changes_between_members_as_percent_of_their_mean_size": 62.5}, "CCSD(T) on a cluster against r²SCAN+rVV10": {"on_each_member's_sign": {"agree": 3, "disagree": 0}, "on_each_pair's_order": {"agree": 0, "disagree": 0, "too_close_to_tell": 3}, "mean_difference": 0.263, "mean_absolute_difference_as_percent_of_the_mean_size": 28.2, "mean_absolute_difference_in_changes_between_members_as_percent_of_their_mean_size": 62.5}, "RPBE against r²SCAN+rVV10": {"on_each_member's_sign": {"agree": 3, "disagree": 0}, "on_each_pair's_order": {"agree": 2, "disagree": 0, "too_close_to_tell": 1}, "mean_difference": 0.413, "mean_absolute_difference_as_percent_of_the_mean_size": 44.3, "mean_absolute_difference_in_changes_between_members_as_percent_of_their_mean_size": 87.5}}}, {"quantity": "the adsorption energy, in eV", "methods_and_checks": ["Plane-wave PAW DFT on slabs in the DFT code, with no zero-point terms. A learned potential proposed the structures, r²SCAN+rVV10 converged them, and any other method is a single point on those. Where 17 saddles from the same search were set against experiments, mostly for small molecules on silicon and metals, r²SCAN+rVV10's energy from the gas was off by 0.38 eV on average (70% of their mean size), and too low in 16. Against seven measured activation energies of eliminations from silanes, halodisilanes and germanes in the gas, r²SCAN+rVV10 with zero-point terms was off by 0.18 eV on average (8%), and missed our mark on the changes between like reactions (0.28 eV off, or about 100% of their mean size). On those molecules ωB97M-V (7%) and CCSD(T) (5%) met our marks. The highest step of one atom's removal didn't predict the measured activation energies of eight whole etches of Si and SiO₂, and missed our mark. Three of those, all by halogens or their atoms, had a stage for which no path to a stable product was found, and the other five were off by 0.8 eV on average (about 80%). RPBE has no dispersion term, so can put a state that dispersion binds, as it does a large adsorbed molecule, far too high. The methods' agreement is therefore also counted without it. A value “on a cluster” is a hybrid's on the slab, corrected to the named method on a cluster that is cut from it, and so isn't independent of that hybrid's."], "members": [{"member": "0, (*O)₃SiF, bond to *O (a back bond)", "note": "Its own record lists a doubt. It counts from a form of the surface 0.24 eV below the prepared one.", "CCSD(T) on a cluster": -0.26, "HSE06-D3(BJ)": -0.33, "rev-vdW-DF2": -0.29, "RPBE": 0.0, "ωB97M-V": -0.27}, {"member": "1, (*O)₂SiF₂, bond to *O (a back bond)", "note": "Its own record lists a doubt.", "CCSD(T) on a cluster": -0.38, "HSE06-D3(BJ)": -0.45, "rev-vdW-DF2": -0.39, "RPBE": -0.03, "ωB97M-V": -0.38}, {"member": "2, (*O)SiF₃, bond to *O (a back bond)", "note": "Its own record lists a doubt.", "HSE06-D3(BJ)": -0.4, "rev-vdW-DF2": -0.37, "RPBE": -0.04, "ωB97M-V": -0.37}]}, {"quantity": "the reaction energy, in eV", "methods_and_checks": ["Plane-wave PAW DFT on slabs in the DFT code, with no zero-point terms. A learned potential proposed the structures, r²SCAN+rVV10 converged them, and any other method is a single point on those. Where 17 saddles from the same search were set against experiments, mostly for small molecules on silicon and metals, r²SCAN+rVV10's energy from the gas was off by 0.38 eV on average (70% of their mean size), and too low in 16. Against seven measured activation energies of eliminations from silanes, halodisilanes and germanes in the gas, r²SCAN+rVV10 with zero-point terms was off by 0.18 eV on average (8%), and missed our mark on the changes between like reactions (0.28 eV off, or about 100% of their mean size). On those molecules ωB97M-V (7%) and CCSD(T) (5%) met our marks. The highest step of one atom's removal didn't predict the measured activation energies of eight whole etches of Si and SiO₂, and missed our mark. Three of those, all by halogens or their atoms, had a stage for which no path to a stable product was found, and the other five were off by 0.8 eV on average (about 80%). RPBE has no dispersion term, so can put a state that dispersion binds, as it does a large adsorbed molecule, far too high. The methods' agreement is therefore also counted without it. A value “on a cluster” is a hybrid's on the slab, corrected to the named method on a cluster that is cut from it, and so isn't independent of that hybrid's."], "members": [{"member": "0, (*O)₃SiF, bond to *O (a back bond)", "note": "Its own record lists a doubt. It counts from a form of the surface 0.24 eV below the prepared one. It's to the lowest product found. The path's own is -0.70 eV in r²SCAN+rVV10. ", "r²SCAN+rVV10": -0.83, "CCSD(T) on a cluster": -0.73, "HSE06-D3(BJ)": -0.86, "rev-vdW-DF2": -0.82, "RPBE": -0.84, "ωB97M-V": -0.8}, {"member": "1, (*O)₂SiF₂, bond to *O (a back bond)", "note": "Its own record lists a doubt. It's to the lowest product found. The path's own is -0.03 eV in r²SCAN+rVV10.", "r²SCAN+rVV10": -0.13, "CCSD(T) on a cluster": 0.0, "HSE06-D3(BJ)": -0.11, "rev-vdW-DF2": -0.11, "RPBE": 0.01, "ωB97M-V": -0.08}, {"member": "2, (*O)SiF₃, bond to *O (a back bond)", "note": "Its own record lists a doubt. It's to the lowest product found. The path's own is +0.52 eV in r²SCAN+rVV10.", "CCSD(T) on a cluster": 0.45, "HSE06-D3(BJ)": 0.33, "rev-vdW-DF2": 0.25, "RPBE": -0.01, "ωB97M-V": 0.38}]}]}